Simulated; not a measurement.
{"formula": "Sr2LaAg", "space_group": "P4mm", "property": "magnetic ground state among collinear orders", "method": {"name": "r²SCAN", "program": "dft", "known_error": "On metals with no moment on V to Ni or in an f shell in our tests, it told rightly whether a magnet has a net moment or is an antiferromagnet in 4 of 7, gave moments to 7 of 18 that have no magnetic order, and made weak magnets' moments several times too large. Its competing phases and elements may have used any of our builds. Put on one zero, their energies agreed within 0.13 meV per atom in nine of ten, but about one magnetic run in fifty ended in another state."}, "notes": ["The moments are spins alone, and a site's is that within a sphere whose radius is about 0.4 of its atom's shortest bond.", "A label such as Sr1 counts that element's sites, in the structure's order.", "The polarisation is averaged over about 0.1 eV.", "r²SCAN can give a metal moments that are too large, or that the real one lacks, and can choose the wrong order."], "caution": "Some of these results are doubtful; see the notes after them.", "values": {"magnetic_order": "ferromagnetic", "kind_of_order_is_decided_in_this_method": false, "net_moment_μB_per_formula_unit": 0.67, "magnetisation_T": 0.049, "site_moments_μB": {"Sr1": [0.07, 0.01], "Sr2": 0.07, "La": [0.24, 0.08]}, "spin_polarisation_at_fermi_level_percent": 8}, "structure": {"cell": {"a": 3.942, "c": 10.216}, "sites": [["Sr", "1a", 0, 0, 0], ["Sr", "1b", 0.5, 0.5, 0.3432], ["La", "1a", 0, 0, 0.6372], ["Ag", "1b", 0.5, 0.5, 0.8026]], "relaxed_in": "r²SCAN", "starting_structure": "a calculated one from the Alexandria database"}, "ground_state": {"method": "r²SCAN", "program": "dft", "energy_above_hull_meV_per_atom": 58}, "notes_on_the_results": {"notes": ["A rougher run with slight opposed spins ended close enough in energy to parallel spins that those may not be the lowest, so the kind of order isn't decided.", "By their coarse meshes of k-points, the list's energies can be several meV off.", "This is the lowest state found from seven collinear starts. The list's distances and energies, per magnetic atom, are from rougher runs with fewer k-points, on the structure relaxed from parallel spins. With the two compared states relaxed and with the full k-points, the best other state lies 140 meV per magnetic atom higher. Most of the moment lies outside the spheres of the atoms that count as magnetic, so these energies aren't couplings between those atoms' spins. One rougher run, whose opposed spins are slight within the atomic spheres, ended 35 meV per magnetic atom above parallel spins, and isn't counted among the other states. So parallel spins may lead by less or not at all. The atoms that count as magnetic here are half of the La.", "In its magnetic order, a distortion strains the crystal by up to 0.2% and shifts atoms by up to 0.08 Å, which is averaged out in the structure that is given."]}}